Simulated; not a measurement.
{"what": "Modifying a surface, as before an etch: H replaced by F, on Ge(110), with one H on each top Ge atom", "coverage": "3 exchanges in the cell, which is 2.2 per nm², or 1/2 for each (1×1) cell of the unreconstructed face", "series": "The coverage changes, through 1, 3, 6, 9 and 12 in the cell.", "method": "Plane-wave PAW DFT in our DFT code, with a smooth cutoff centred on 570 eV, a Γ-centred 3×3 mesh, a dipole correction, and Gaussian smearing of 0.02 eV, extrapolated to zero. Slabs and gases were relaxed in r²SCAN+rVV10. RPBE, rev-vdW-DF2 and HSE06 are single points on the r²SCAN+rVV10 structures and lattice, and of those only rev-vdW-DF2 has dispersion. The cell keeps the untreated lattice, so a modified layer can be strained. Energies have no zero-point, thermal or spin–orbit terms, and none is a barrier. Each slab's energy had a search for lower electronic states, spin-polarised ones included (a lighter one in HSE06). Each gas is the lowest of a few shapes, in each functional's own lowest spin, which needn't be the measured ground state.", "starting_surface": "Ge₆₀H₂₄, over 135.8 Å². The slab was cut from the bulk crystal, with 5 atomic layers and an H-capped back. The lowest layer and its H are held.", "search": "Basin hopping with short anneals, on the learned potentials PET-MAD-XS and PET-MAD-S (1.6), which have no spin, tried 7,007 structures, with the added atoms on the surface, in its bonds and beneath it. The lowest structures on like materials and with other added elements were also tried here, first on a learned potential. The surface's own atoms could move, but none was added or lost beyond the exchange, which fixes only the net composition. A structure didn't count if a molecule had come off (but for a hydride that hydrogen bonds hold), if two like added atoms had bonded, if one lay among the held atoms, or if it stood over 6 Å above the starting top. DFT calculated 14 of them and relaxed 6, with PET-MAD-S choosing the optimiser's steps. The lowest in this cell needn't be the real surface's form, nor one that it can reach.", "known_errors": "This kind's check against measurements passed for structures, and missed for energies and levels. In r²SCAN+rVV10, 25 bond lengths of adatoms on metals, Si and Ge were off by a mean 1.3% (0.03 Å), and the commonest site was right in all 30 layers, though for I on Ni(100) the lowest structure was a rebuilt one, and not the measured overlayer. It overbound H, O, Cl and I on metals by a mean 12% of the bond to the free atom (0.41 eV in 14 cases, against a mark of 8%), and by 28% in the four with a halogen. On those 14, rev-vdW-DF2 erred by 12% and RPBE by 5%. They take the lowest calculated coverage, which can be below the measured one. In r²SCAN+rVV10, eight changes of a work function, ionisation energy or electron affinity were off by a mean 38% (0.51 eV, against a mark of 25%), and 11 of 12 measured signs were right. The largest error was 87% (2.6 eV), for O on diamond, where the search found a rebuilt layer that the real surface needn't have. No binding energy was checked on a semiconductor. Against nine measured enthalpies of reactions among main-group gases, the bare electronic energies were off by a mean 2% (0.16 eV) in r²SCAN+rVV10, 8% in RPBE, 5% in rev-vdW-DF2 and 2% in HSE06. Against four of tungsten's fluorides, which also lack spin–orbit coupling, r²SCAN+rVV10 overbound by a mean 7% (0.9 eV). Removal energies haven't been checked against measurements, and aren't etch rates. They can jump by several eV between coverages, with how well the hole heals. Of about 1,600 whose remaining atoms another calculation also reached, a fifth were over 10% lower with the rest in its lowest known form. RPBE's removal energies can be far below the others'. In one test each on Si, TiN and HfO₂, relaxing the slabs in RPBE at its own volume raised them by 1, 5 and 19% (up to 0.65 eV), which closed under a fifth of that difference. A second search, twice as hard and from another seed, ended over 0.05 eV a cell above or below the first in 3 of 78 plain overlayers, and in 33 of 76 rebuilt layers. Those 33 differed by a median 3% of the mean reaction energy (0.04 eV), and four by over 10%. On the same structures and one k-point, VASP differed from our DFT code by a mean 0.7% in both 173 reaction energies (0.01 eV) and 100 removal energies (0.03 eV).", "lowest_structure_in_r²SCAN+rVV10": "The added atoms lie on the surface, and break none of its back bonds.", "reaction_energies_eV (negative is downhill)": [{"reaction": "H(surface) + HF(g) → F(surface) + H₂(g)", "mean_from_the_starting_surface": {"r²SCAN+rVV10": -0.43, "RPBE": -0.34, "rev-vdW-DF2": -0.45, "HSE06": -0.22}, "methods_on_its_sign": "they agree", "mean_from_1_to_3_in_the_cell": {"r²SCAN+rVV10": -0.42, "RPBE": -0.34, "rev-vdW-DF2": -0.44, "HSE06": -0.22}}, {"reaction": "H(surface) + 1/2 F₂(g) → F(surface) + 1/2 H₂(g)", "mean_from_the_starting_surface": {"r²SCAN+rVV10": -3.24, "RPBE": -3.04, "rev-vdW-DF2": -3.16, "HSE06": -3.13}, "methods_on_its_sign": "they agree"}], "taking_off_an_atom": {"about": "The energy to take one atom of the surface into the gas, alone or with ligands from within 5 Å. PET-MAD-S ranked up to 12 unlike atoms that have enough within that reach, mostly with only their own and the nearest others, and DFT relaxed what the easiest of those left behind. That had no further search, so each value is an upper bound on its reaction's energy in this cell. A lone atom was taken from a modified site. Bonds and moves are net changes, since a like atom can drop into the hole. Only these products were tried.", "from_this_surface": [{"leaves_as": "GeF(g)", "its_unpaired_electrons_in_r²SCAN+rVV10": 1, "energy_eV": {"r²SCAN+rVV10": 4.47, "RPBE": 3.23, "rev-vdW-DF2": 3.79, "HSE06": 4.14}, "methods_on_the_sign": "they agree", "bonds_cut": {"Ge–Ge": 3, "Ge–H": 1, "Ge–F": 1}, "net_bonds_gained_by_the_rest": {"Ge–Ge": 1, "Ge–H": 1}, "its_ligands": "It had none of its 1 ligand, and took 1 from other atoms.", "atoms_tried": 6, "largest_move_of_the_rest_Å": 2.09}, {"leaves_as": "GeF₂(g)", "its_unpaired_electrons_in_r²SCAN+rVV10": 0, "energy_eV": {"r²SCAN+rVV10": 3.58, "RPBE": 2.13, "rev-vdW-DF2": 2.63, "HSE06": 3.24}, "methods_on_the_sign": "they agree", "bonds_cut": {"Ge–Ge": 3, "Ge–H": 1, "Ge–F": 2}, "net_bonds_gained_by_the_rest": {"Ge–Ge": 1, "Ge–H": 1}, "its_ligands": "It had none of its 2 ligands, and took 2 from other atoms.", "atoms_tried": 3, "largest_move_of_the_rest_Å": 2.15, "doubts": ["Some of these results are doubtful; see the notes after them."], "notes_on_the_results": {"doubts": ["It has little or no gap in r²SCAN+rVV10, and the mesh was chosen for a slab with one."]}}], "from_the_starting_surface": [{"leaves_as": "GeH(g)", "its_unpaired_electrons_in_r²SCAN+rVV10": 1, "energy_eV": {"r²SCAN+rVV10": 5.27, "RPBE": 4.0, "rev-vdW-DF2": 4.51, "HSE06": 5.09}, "methods_on_the_sign": "they agree", "bonds_cut": {"Ge–Ge": 3}, "net_bonds_gained_by_the_rest": {"Ge–Ge": 2}, "its_ligands": "It had 1 of its 1 ligand already.", "atoms_tried": 2, "largest_move_of_the_rest_Å": 1.29, "doubts": ["Some of these results are doubtful; see the notes after them."], "notes_on_the_results": {"doubts": ["It has little or no gap in r²SCAN+rVV10, and the mesh was chosen for a slab with one."]}}]}, "the_modified_layer": {"about": "All in r²SCAN+rVV10, as means over each group. For the surface's own atoms, two numbers are the values before and after the modification. Bonds are judged by distance. A back bond joins two of the starting surface's atoms, other than H and terminal groups, and counts as broken once it's 25% longer or another atom has gone into it. ICOHP (more negative for a stronger covalent bond, and not a bond energy) and the bond order ICOBI come from our DFT code's own, still provisional projection, and compare only between bonds of the same elements. Bader's charges are left out where their basins are in doubt. Löwdin's depend on the projection, and show only trends.", "added_atoms": [{"atoms": "3 F, bonded to 1 Ge", "height_over_those_Å": 1.39, "Bader_charge_e": -0.73, "Löwdin_charge_e": -0.49, "F–Ge": {"length_Å": 1.769, "ICOHP_eV": -6.53, "ICOBI": 0.64}}], "lowest_and_highest_added_atom_over_the_starting_top_Å": [0.07, 0.08], "mean_distance_to_the_nearest_like_added_atom_Å": {"F": 5.9}, "the_surface's_atoms": [{"atoms": "3 Ge, bonded to 1 F of the added atoms", "rise_Å": -0.06, "Bader_charge_e": [0.31, 0.65], "change_of_Löwdin_charge_e": 0.5, "back_bonds_an_atom": {"before": 3.0, "kept": 3.0}, "kept_back_bonds": {"to": "Ge", "length_Å": [2.433, 2.435], "ICOHP_eV": [-5.32, -5.41], "ICOBI": [0.921, 0.885]}}], "broken_back_bonds_in_the_cell": 0}, "levels_eV": {"about": "The edges are the highest filled and lowest empty levels on the mesh, from the vacuum over the top face. The whole slab's are often states of its untreated back, so the upper half's take only levels with a third or more of their weight above about the starting slab's middle, and can jump by 1 eV or more as a level crosses that share. They are a thin slab's, which may be surface states, and aren't the bulk's ionisation energy or electron affinity.", "edges": {"r²SCAN+rVV10": {"before": {"whole_slab": [-4.43, -3.41], "upper_half": [-4.43, -3.41]}, "after": {"whole_slab": [-5.06, -4.01], "upper_half": [-5.06, -4.01]}}, "HSE06": {"before": {"whole_slab": [-4.59, -3.19], "upper_half": [-4.59, -3.19]}, "after": {"whole_slab": [-5.24, -3.81], "upper_half": [-5.24, -3.81]}}}, "rise_of_the_vacuum_level_over_the_held_atoms'_potential": {"r²SCAN+rVV10": 0.64, "RPBE": 0.61, "rev-vdW-DF2": 0.62, "HSE06": 0.67}}, "other_structures": {"others_that_r²SCAN+rVV10_relaxed_to_within_0.01_to_0.2_eV_a_cell": 4, "some_with_other_sites_or_bonds (which needn't be the next lowest)": [{"r²SCAN+rVV10_energy_above_this_one_eV_a_cell": 0.85, "added_atoms": "3 F bonded to 1 Ge. Broken bonds of the surface's own: 1. New ones: 1."}]}, "structure": {"about": "Relaxed in r²SCAN+rVV10, in Cartesian Å, and without its 48 deepest atoms.", "cell": [[12.0, 0.0, 0.0], [0.0, 11.313, 0.0], [0.0, 0.0, 30.0]], "added": ["F 4.00 9.51 12.52", "F 10.00 6.05 12.52", "F 4.00 3.86 12.52"], "others": ["H 2.00 6.17 12.47", "H 6.00 6.17 12.47", "H 11.99 9.37 12.46", "H 8.01 9.37 12.46", "H 6.00 0.52 12.46", "H 2.00 0.51 12.46", "H 8.01 3.73 12.45", "H 11.99 3.73 12.45", "H 10.00 0.54 12.45", "Ge 1.99 7.06 11.22", "Ge 6.01 7.06 11.22", "Ge 6.03 1.42 11.22", "Ge 1.97 1.42 11.22", "Ge 8.00 2.83 11.21", "Ge 11.99 2.83 11.21", "Ge 0.02 8.48 11.21", "Ge 7.98 8.48 11.21", "Ge 10.00 1.44 11.20", "Ge 4.00 8.42 11.13", "Ge 4.00 2.77 11.13", "Ge 10.00 7.13 11.12", "Ge 10.00 0.01 9.23", "Ge 6.00 0.01 9.23", "Ge 2.00 0.01 9.23", "Ge 8.00 4.23 9.22", "Ge 0.00 4.23 9.22", "Ge 1.99 5.66 9.22", "Ge 6.01 5.66 9.22", "Ge 8.00 9.90 9.22", "Ge 12.00 9.90 9.22", "Ge 4.00 9.91 9.20", "Ge 4.00 4.25 9.20", "Ge 10.00 5.64 9.19"]}, "beyond_DFT": {"method": "The RPA is exact exchange and the random-phase approximation's correlation on PBEsol's orbitals, in our DFT code, as single points without spin on the r²SCAN+rVV10 structures, and rSE adds renormalised single excitations. The slabs have one shifted k-point, or 2×2 where that needed a large correction, and 10 Å or more of vacuum, and the response a cutoff of 200 eV, with our DFT code's own corrections for the mesh and that cutoff. A 2×2 mesh moved three such energies by at most 2%, and six with large corrections by 1 to 22% (about 0.02 eV at most). 400 eV moved three on Si(100) by about 1%. These values haven't been checked against measurements.", "k_mesh": "1×1", "reaction": "H(surface) + HF(g) → F(surface) + H₂(g)", "mean_from_the_starting_surface_eV": {"RPA": -0.36, "RPA+rSE": -0.62}}, "run_times": ["r²SCAN+rVV10 relaxation of the starting surface in our DFT code, with other functionals' single points (84 atoms): 1,181 s on 16 vCPUs (AMD EPYC).", "r²SCAN+rVV10 relaxations of a gas in our DFT code, with other functionals' single points, 6 runs (2 to 3 atoms): 29 to 1,851 s each on 8 vCPUs (AMD EPYC).", "relaxations with the treatment undone, on the learned potential PET-MAD-S (1.6): 44 s on 16 vCPUs (Intel Xeon 6975P-C).", "r²SCAN+rVV10 relaxations of the surfaces that products leave behind, in our DFT code, with other functionals' single points (82 atoms): 1,580 s on 16 vCPUs (AMD EPYC).", "HSE06 single points in our DFT code, from r²SCAN+rVV10's states, 3 runs (82 to 84 atoms): 66 to 149 s each on one H100.", "a look for atoms to remove, on the learned potential PET-MAD-S (1.6): 17 s on 16 vCPUs (Intel Xeon).", "basin hopping on the learned potentials PET-MAD-XS and PET-MAD-S (1.6), 2 runs (84 atoms): 755 to 787 s each on 16 vCPUs (AMD EPYC, Intel Xeon).", "r²SCAN+rVV10 relaxations of a coverage's candidates in our DFT code, with other functionals' single points (84 atoms): 3,279 s on 16 vCPUs (AMD EPYC).", "relaxations with a learned potential, and not DFT (84 atoms): 1 s on one shared H100.", "r²SCAN+rVV10 relaxations of the surfaces that products leave behind, in our DFT code, with other functionals' single points, 2 runs (81 to 82 atoms): 5,177 to 6,233 s each on 32 vCPUs (AMD EPYC, AMD EPYC 9755).", "the RPA on PBEsol's orbitals, in our DFT code, 3 runs (2 to 84 atoms): 11 to 72 s each on one H100.", "the RPA on PBEsol's orbitals, in our DFT code (2 atoms): 10 s on one H200."]}